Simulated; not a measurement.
{"formula": "CePr3Pm2N6", "space_group": "C2/m", "property": "orbital make-up of the electronic states", "method": {"name": "r²SCAN, with Löwdin's projections of the states", "program": "our DFT code", "known_error": "In our tests on 61 crystals, our DFT code and VASP agreed within 0.05 eV on a centre and 1 point on a share nine times in ten, but another choice of orbitals often changes a share by 10 to 60% of itself, and typically moves a centre by 0.1 eV, or by 0.3 for an early metal's d and 0.7 for a metal's p."}, "notes": ["Our DFT code projects the states on free atoms' orbitals, made orthogonal by Löwdin's method, and our own script averages over energy, so counts and shares are approximate.", "A shell's centre is the mean energy of the middle 80% of its filled states, over all its element's atoms, and its marks are the means around their 10% and 90% points. Its count includes its share of the bonds, so a formally empty shell has one too.", "What a shell has below the lowest energy that is counted, as in the 2s bands of N, O and F, is left out, so its count can be short.", "Energies are from the Fermi level, and states are counted down to −12 eV. A shell may have gaps between its marks, so its centre is a mean and needn't be a level. Weight in a distant band can pull a mark far out, and the centre too.", "Densities of states are of both spins, and are converged to about 5%, except beside narrow peaks and in dips. Those at the Fermi level are averaged over about 0.1 eV, so beside a steep edge they take in its tail.", "The rest of the states lies in shells that aren't named, such as most elements' outer s, or in no orbital, as between the atoms. Most metals' empty p shells aren't projected on, so their neighbours' counts and shares take in part of that weight.", "The d shells of Ce, Pr and Pm are wide enough to take in part of the neighbours' states, so their weight in the filled states and at the Fermi level can be too high.", "These states are calculated without spin–orbit coupling, which would split Ce 4f.", "The remaining notes are on the crystal's structure and ground state.", "Pr and Pm are calculated as trivalent, with their 4f electrons held in the core, so those moments and levels are left out. Their PAW files are pslibrary's, regenerated with an added f projector that was set by agreement with VASP.", "r²SCAN leaves the 4f electron of trivalent Ce at the Fermi level, which can make an insulator a metal. A partly filled 4f shell has several states in r²SCAN, and a calculation can end in one that is up to 0.1 eV per atom above the lowest."], "values": {"filled_shells": {"Ce 5d": {"electrons_per_atom": 1.7, "centre_eV": -2.88, "lower_mark_eV": -3.9, "upper_mark_eV": -1.7}, "Ce 4f": {"electrons_per_atom": 0.9, "centre_eV": -1.77, "lower_mark_eV": -3.0, "upper_mark_eV": -0.2}, "Pr 5d": {"electrons_per_atom": 1.5, "centre_eV": -2.66, "lower_mark_eV": -3.8, "upper_mark_eV": -1.2}, "Pm 5d": {"electrons_per_atom": 1.5, "centre_eV": -2.67, "lower_mark_eV": -3.7, "upper_mark_eV": -1.3}, "N 2p": {"electrons_per_atom": 4.0, "centre_eV": -2.59, "lower_mark_eV": -3.6, "upper_mark_eV": -1.7}}, "states_at_the_fermi_level_per_eV_per_atom": 0.23, "mean_states_per_eV_per_atom_in_ranges_from_the_fermi_level": {"−1.5 to 0 eV": 0.079, "−0.3 to 0 eV": 0.16, "0 to 0.3 eV": 0.45, "0 to 1.5 eV": 0.9}, "shares_at_the_fermi_level_percent": {"Ce 4f": 37, "Pr 5d": 31, "Pm 5d": 18, "N 2p": 8, "Ce 5d": 5, "the rest": 1}, "states_at_the_fermi_level_per_eV_per_atom_of_its_element": {"Ce 5d": 0.14, "Ce 4f": 1.02, "Pr 5d": 0.29, "Pm 5d": 0.24, "N 2p": 0.038}}, "structure": {"cell": {"a": 6.289, "b": 10.892, "c": 6.299, "beta": 109.43}, "sites": [["Ce", "2a", 0, 0, 0], ["Pr", "2d", 0, 0.5, 0.5], ["Pr", "4h", 0, 0.1665, 0.5], ["Pm", "4g", 0, 0.3334, 0], ["N", "4i", 0.2435, 0, 0.7607], ["N", "8j", 0.2411, 0.1615, 0.239]], "relaxed_in": "r²SCAN", "starting_structure": "a calculated one from the Alexandria database"}, "ground_state": {"method": "r²SCAN", "program": "our DFT code", "energy_above_hull_meV_per_atom": 0, "magnetic_order_without_the_4f_moments_of_Pr_and_Pm": "none"}, "notes_on_the_results": {"notes": ["Within 1.5 eV of the Fermi level the density of states, per eV and atom and averaged over about 0.1 eV, is highest (2.37) at +0.65 eV. It stays above half of that from +0.48 to +0.88 eV. Unaveraged, it is under 0.002, as in a gap or a very light band, from about −1.28 to −0.88 eV.", "The remaining notes are on the crystal's structure and ground state.", "The ground state's Fermi level lies about 0.9 eV above a gap of about 0.3 eV, with 1 electron between them for every 12 atoms."]}, "run_times": {"this_property": ["Our DFT code, r²SCAN single point with density of states (12 atoms, 294 k-points, 1,859-point k-mesh for the density of states): 61 s on 16 vCPUs (Intel Xeon)."]}}